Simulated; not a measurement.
{"formula": "CuGaO2", "space_group": "R-3m", "property": "core-level shift in X-ray photoemission", "of": {"line": "O 1s", "reference": "IrO₂, in space group 136"}, "method": {"name": "r²SCAN without spin–orbit coupling, with a core electron taken out of one atom in a supercell of 64 atoms, and the valence electrons relaxed (ΔSCF). Our own script subtracts the reference crystal's result", "program": "VASP 6.6.1, with our DFT code and pydefect 0.10.1 for a charged supercell's images", "known_error": "In our tests on 16 lines of oxides with a gap, 11 shifts were 0.4 to 1.5 eV above the measured ones, by 1.1 on average, and the others, which were Ti's and those of the narrow-gap Bi₂O₂Se, were up to 0.8 below them."}, "notes": ["The hole leaves the supercell charged. The screening part includes a correction of +0.43 eV for its periodic images, with the electrons' permittivity of 4.5 to 5.9 that our DFT code gives in r²SCAN.", "Counted from the valence band's top, as the known error's measurements of such crystals are too, a shift tells as much of that top as of the atom's charge. Counted from the Fermi level, as most spectra are, the line would lie higher by up to that top's real distance from the conduction band. The top is r²SCAN's, whose error differs between kinds of state, so a small shift between two crystals with unlike tops may be the functional's.", "A positive shift is a higher binding energy than the reference's. The initial-state part is from the level's depth in the ground state, and the screening part is positive where the hole is screened less well than in the reference. Satellites, vibrations and surfaces are left out.", "The level's depth is from the crystal's own cell, and the screening part from two runs of the supercell with the same settings, with the hole and without. There the hole's atom is a species of its own, and the others may have softer PAW files.", "The reference was calculated at its measured structure.", "The remaining notes are on the crystal's structure and ground state.", "r²SCAN puts Cu's and Ag's filled d levels too high, so such a compound's gap is typically 0.8 to 1.5 eV too narrow, and can close."], "values": {"binding_energy_from_the_valence_band_top_eV": 530.46, "binding_energy_shift_eV": 0.46, "initial_state_part_eV": -0.98, "screening_part_eV": 1.44, "counted_from": "the valence band's top", "reference_counted_from": "the Fermi level"}, "structure": {"cell": {"a": 2.966, "c": 17.149}, "sites": [["Cu", "3a", 0, 0, 0], ["Ga", "3b", 0, 0, 0.5], ["O", "6c", 0, 0, 0.1079]], "relaxed_in": "r²SCAN", "starting_structure": "a calculated one from the Materials Project"}, "ground_state": {"method": "r²SCAN", "program": "our DFT code", "energy_above_hull_meV_per_atom": 0, "magnetic_order": "none"}, "run_times": {"this_property": ["Our DFT code, r²SCAN DFPT permittivity and Born charges with their ground state (4 atoms, 400 k-points, 400-point k-mesh for the density and further k-points of its own for the field's response): 9 s on 4 vCPUs (AMD EPYC).", "pydefect, image-charge correction: 1 s on 4 vCPUs (Intel Xeon).", "Its runs, timed or not, include those on its reference."]}}